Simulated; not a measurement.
{"formula": "Ca3MnN3", "space_group": "P6_3/m", "property": "orbital make-up of the electronic states", "method": {"name": "r²SCAN, with Löwdin's projections of the states", "program": "our DFT code", "known_error": "In our tests on 61 crystals, our DFT code and VASP agreed within 0.05 eV on a centre and 1 point on a share nine times in ten, but another choice of orbitals often changes a share by 10 to 60% of itself, and typically moves a centre by 0.1 eV, or by 0.3 for an early metal's d and 0.7 for a metal's p."}, "notes": ["Our DFT code projects the states on free atoms' orbitals, made orthogonal by Löwdin's method, and our own script averages over energy, so counts and shares are approximate.", "A shell's centre is the mean energy of the middle 80% of its filled states, over all its element's atoms, and its marks are the means around their 10% and 90% points. Its count includes its share of the bonds, so a formally empty shell has one too.", "What a shell has below the lowest energy that is counted, as in the 2s bands of N, O and F, is left out, so its count can be short.", "Energies are from the valence-band top, and states are counted down to −12 eV. A shell may have gaps between its marks, so its centre is a mean and needn't be a level. Weight in a distant band can pull a mark far out, and the centre too.", "The shares of the highest filled and the lowest empty state are means over any states that are degenerate with them. Those within 0.3 eV can differ, since a flatter band nearby can outweigh that state.", "The rest of the states lies in shells that aren't named, such as most elements' outer s, or in no orbital, as between the atoms. Most metals' empty p shells aren't projected on, so their neighbours' counts and shares take in part of that weight.", "The empty d shell of Ca is projected on for the shares, and not for the counts.", "The d shell of Ca is wide enough to take in part of the neighbours' states, so its weight in the filled states can be too high.", "The remaining notes are on the crystal's structure and ground state.", "r²SCAN can choose the wrong magnetic order, or give one to a crystal that really has none."], "caution": "The crystal's structure or ground state is in some doubt; see the notes after the results.", "values": {"filled_shells": {"Mn 3d": {"electrons_per_atom": 5.4, "centre_eV": -2.72, "lower_mark_eV": -4.6, "upper_mark_eV": -0.3}, "N 2p": {"electrons_per_atom": 4.6, "centre_eV": -3.1, "lower_mark_eV": -4.4, "upper_mark_eV": -1.5}}, "shares_within_0.3_eV_of_the_valence_band_top_percent": {"Mn 3d": 44, "N 2p": 42, "Ca 3d": 10, "the rest": 4}, "shares_within_0.3_eV_of_the_conduction_band_bottom_percent": {"Ca 3d": 47, "Mn 3d": 24, "N 2p": 11, "the rest": 18}, "shares_of_the_highest_filled_state_percent": {"N 2p": 52, "Mn 3d": 39, "Ca 3d": 7, "the rest": 2}, "shares_of_the_lowest_empty_state_percent": {"Ca 3d": 48, "Mn 3d": 21, "N 2p": 11, "the rest": 20}}, "structure": {"cell": {"a": 7.161, "c": 5.005}, "sites": [["Ca", "6h", 0.3665, 0.0947, 0.25], ["Mn", "2c", "1/3", "2/3", 0.25], ["N", "6h", 0.1118, 0.7116, 0.25]], "relaxed_in": "r²SCAN", "starting_structure": "a calculated one from the Open Quantum Materials Database"}, "ground_state": {"method": "r²SCAN", "program": "our DFT code", "energy_above_hull_meV_per_atom": 24, "magnetic_order": "antiferromagnetic"}, "notes_on_the_results": {"notes": ["The remaining notes are on the crystal's structure and ground state.", "The crystal lies 24 meV per atom above another structure of this formula, one from the Materials Project in space group Cmcm.", "Calculated moments can open a gap as narrow as this crystal's in one that is really a metal, as r²SCAN's do in TaSe₂, though a real gap may also be wider."]}, "run_times": {"this_property": ["Our DFT code, r²SCAN single point with density of states, 2 runs (14 atoms, 150 k-points, 891-point k-mesh for the density of states, spin-polarised): 42 to 51 s each on 16 vCPUs (AMD EPYC).", "Of these, the runs added for the analysis of the shells (methods run: r²SCAN) used 14 vCPU-minutes.", "Of these, the runs added for the analysis of the band edges (methods run: r²SCAN) used 11 vCPU-minutes.", "A calculation may also rest on runs that weren't added for it."]}}